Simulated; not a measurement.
{"formula": "Cr4CP2", "space_group": "P-62m", "property": "relaxed structure and formation energy", "method": {"name": "r²SCAN", "program": "dft", "known_error": "On magnetic metals in our tests, it missed measured formation enthalpies by 0.08 eV per atom and volumes by 2% on average. Its competing phases and elements may have used any of our builds. Put on one zero, their energies agreed within 0.13 meV per atom in nine of ten, but about one magnetic run in fifty ended in another state."}, "notes": ["A learned potential took the relaxation's first steps, and DFT finished it. No distortion of lower symmetry was looked for, except any that an order of spins or orbitals brings, so the crystal may be unstable against one.", "The hull is built from a list of measured and predicted phases of these elements, in the same method. Most of those were relaxed by a learned potential and then loosely by DFT, which in a few left the potential's cell as it was.", "In our tests the cohesive energies of 22 transition metals missed by 0.4 eV per atom on average, and a compound carries its elements' errors in proportion.", "The states at the Fermi level are averaged over about 0.1 eV.", "A label such as Cr1 counts that element's sites, in the structure's order.", "Our list of phases has no other structure of this formula, so none was compared.", "r²SCAN puts the magnetic metals Cr, Fe and Co too low in energy beside many of their compounds, so one that has been made can seem unstable, most of all where that element is among its competing phases. In our tests, the formation energies of CoSb, Co₂P, Zr₂Co, HfCo₂, FeGe, FeSi and Cr₃Si lay about 0.1 to 0.2 eV per atom above measured ones, but those of Pt's alloys with Cr or Fe (CrPt₃, FePt, FePt₃ and Fe₃Pt) lay about as far below.", "r²SCAN can give a metal moments that are too large, or that the real one lacks, and can choose the wrong order."], "caution": "Some of these results are doubtful; see the notes after them.", "structure": {"cell": {"a": 9.398, "c": 3.245}, "sites": [["Cr", "3f", 0.1921, 0, 0], ["Cr", "3f", 0.4644, 0, 0], ["Cr", "6k", 0.2079, 0.7585, 0.5], ["C", "3g", 0.3367, 0, 0.5], ["P", "1b", 0, 0, 0.5], ["P", "2c", "1/3", "2/3", 0], ["P", "3f", 0.7153, 0, 0]], "relaxed_in": "r²SCAN", "before_relaxation": {"source": "a guess, made by putting other elements into another crystal's structure, and relaxing or resizing it with learned potentials", "space_group": "P-62m", "cell": {"a": 9.416, "c": 3.103}, "sites": [["Cr", "3f", 0.1836, 0, 0], ["Cr", "3f", 0.4634, 0, 0], ["Cr", "6k", 0.2114, 0.7603, 0.5], ["C", "3g", 0.3295, 0, 0.5], ["P", "1b", 0, 0, 0.5], ["P", "2c", "1/3", "2/3", 0], ["P", "3f", 0.7118, 0, 0]]}}, "values": {"formation_energy_eV_per_atom": -0.322, "energy_above_hull_meV_per_atom": 26, "cohesive_energy_eV_per_atom": 4.37, "band_gap_eV": 0.0, "states_at_fermi_level_per_eV_per_atom": 0.35, "unenhanced_sommerfeld_coefficient_mJ_per_K2_per_mol_of_atoms": 0.82, "density_g_per_cm3": 5.66, "volume_Å3_per_atom": 11.82, "magnetic_order": "antiferromagnetic", "kind_of_order_is_decided_in_this_method": false, "net_moment_μB_per_formula_unit": 0.0, "dimensions_of_bonding": 3, "is_polar": false, "nearest_neighbours_Å": {"Cr–C": 1.97, "Cr–P": 2.36}, "neighbours": {"Cr1": "2 C at 2.12 Å (100° apart), 4 P (2 at 2.36 and 2 at 2.43 Å) and 5 Cr (1 at 2.56 and 4 at 2.85 Å) [CrC₂P₄ octahedron, angles 82 to 100°]", "Cr2": "2 C at 2.02 Å (107° apart), 3 P (1 at 2.36 and 2 at 2.73 Å) and 9 Cr (1 at 2.56, 4 at 2.85 and 4 at 2.95 Å) [distorted CrC₂P₃ trigonal bipyramid]", "Cr3": "1 C at 1.97 Å, 4 P (2 at 2.40 and 2 at 2.41 Å) and 8 Cr (4 at 2.85, 2 at 2.95 and 2 at 3.07 Å)", "C": "6 Cr (2 at 1.97, 2 at 2.02 and 2 at 2.12 Å)", "P1": "6 Cr at 2.43 Å", "P2": "9 Cr (6 at 2.40 and 3 at 2.73 Å)", "P3": "7 Cr (3 at 2.36 and 4 at 2.41 Å)"}, "lowest_mixture_of_other_formulas": [{"formula": "Cr2P", "space_group": "P-62m", "share_of_atoms": 0.857, "formation_energy_eV_per_atom": -0.406, "structure_is_from": "the Materials Project"}, {"formula": "C", "share_of_atoms": 0.143}], "energy_above_that_mixture_meV_per_atom": 26}, "notes_on_the_results": {"notes": ["Through its 2 C and 4 P, Cr1 shares faces with 2 Cr, edges with 7 Cr, and corners with 12 Cr (Cr–C/P–Cr 130 to 177°). Through its 2 C and 3 P, Cr2 shares edges with 9 Cr, and corners with 14 Cr (Cr–C/P–Cr 107 to 177°). Through its 1 C and 4 P, Cr3 shares edges with 11 Cr, and corners with 11 Cr (Cr–C/P–Cr 130 to 176°).", "The formation energy is relative to antiferromagnetic bcc Cr, graphite and black P (measured enthalpies usually start from red P or else from white P, which lies higher).", "The relaxed crystal is itself among the listed phases, one built by analogy with a form of V₄CP₂.", "The magnetic order is undecided, since the lowest states are too close to rank with confidence.", "A non-collinear magnetic order, of which none was calculated, is likely to be lower.", "In its magnetic order, a distortion strains the crystal by up to 0.7% and shifts atoms by up to 0.05 Å, which is averaged out in the structure that is given."]}, "run_times": {"relaxation_and_ground_state": ["The learned potential PET-OMat, first guess at the structure, which DFT may not use (21 atoms): 10 s on 4 vCPUs (AMD EPYC).", "r²SCAN single point, 2 runs (21 atoms, spin-polarised): 9.7 min (72 k-points) and 12 min (63 k-points) on 4 vCPUs.", "r²SCAN single point, 3 runs (21 atoms, spin-polarised, light settings): from 1.7 min to 6.2 min (both of those: 176 k-points) on 16 vCPUs, summing to 12 min.", "r²SCAN relaxation, 10 runs (spin-polarised): from 27 s (21 atoms, 192 k-points, 4 steps) to 91 s (21 atoms, 192 k-points, 7 steps) on 16 vCPUs, summing to 11 min.", "r²SCAN single point, 9 runs (21 atoms, 176 k-points, light settings): from 20 s to 1.8 min (spin-polarised) on 4 vCPUs, summing to 8.5 min.", "r²SCAN single point, 75 runs (spin-polarised): from 10 s to 3.6 min (both of those: 21 atoms, 176 k-points, light settings) on 16 vCPUs, summing to 42 min.", "r²SCAN relaxation, with its SCF unconverged (21 atoms, 176 k-points, spin-polarised, 2 steps): 3.6 min on 16 vCPUs (AMD EPYC).", "r²SCAN relaxation (21 atoms, 176 k-points, spin-polarised, 12 steps): 38 min on 16 vCPUs (Intel Xeon).", "r²SCAN single point, with its SCF unconverged (21 atoms, 176 k-points, spin-polarised, light settings): 19 min on 4 vCPUs (Intel Xeon).", "r²SCAN single point with band energies (42 atoms, 270 k-points, bands at 120 k-points, spin-polarised): 3.0 min on 16 vCPUs (AMD EPYC).", "Together these used 33 vCPU-hours."]}}